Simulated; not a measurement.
{"formula": "MnRhO4", "space_group": "Cmmm", "property": "Bader charges", "method": {"name": "r²SCAN+U (U = 1.7 eV on Mn), with Bader's analysis of the density", "program": "our DFT code", "known_error": "In our tests on over 100 crystals, our DFT code's and VASP's mean charges of an element differed by 0.01 e in the median, and by about 0.3 e at most, in perchlorates, where our DFT code's match a calculation with all the electrons."}, "notes": ["Sites are numbered by element in the order of the structure's list, and are given only where an element's atoms differ by 0.05 e or more.", "A Bader charge is not an oxidation state: in a salt it's usually smaller, and in an alloy it also counts how the atoms share the space.", "Our own script averages the atoms' charges, and gives any maximum of the density on a bond between two like atoms of a non-metal or metalloid to those atoms.", "Electrons between the atoms, as in an electride, count as an atom's unless the density has a maximum there.", "The remaining notes are on the crystal's structure and ground state.", "A non-collinear magnetic order, of which none was calculated, may be lower.", "r²SCAN+U can choose the wrong magnetic order, or give one to a crystal that really has none."], "caution": "The crystal's structure or ground state is in some doubt; see the notes after the results.", "values": {"mean_charges_e": {"Mn": 2.04, "Rh": 1.73, "O": -0.94}, "charges_of_unlike_sites_e": {"O1": -0.99, "O2": -0.9}, "mean_basin_volumes_Å3": {"Mn": 6.8, "Rh": 10.4, "O": 10.5}}, "structure": {"cell": {"a": 6.307, "b": 6.304, "c": 2.983}, "sites": [["Mn", "2a", 0, 0, 0], ["Rh", "2c", 0.5, 0, 0.5], ["O", "4h", 0.1882, 0, 0.5], ["O", "4i", 0, 0.2998, 0]], "relaxed_in": "r²SCAN+U (U = 1.7 eV on Mn)", "starting_structure": "a calculated one, made by putting other elements into a structure from the Materials Project or the Crystallography Open Database and relaxing it with the learned potential PET-OMat"}, "ground_state": {"method": "r²SCAN+U", "program": "our DFT code", "energy_above_hull_meV_per_atom": 35, "magnetic_order": "ferrimagnetic"}, "notes_on_the_results": {"notes": ["The remaining notes are on the crystal's structure and ground state.", "Another structure of this formula, one from Alexandria in space group I4_1md, lies 14 meV per atom below the crystal.", "The crystal comes out as a metal with its U, which suits insulators: a U favours moments, and an order of charges or orbitals that would open a gap can be missed.", "The ground state leaves out spin–orbit coupling, which is strong on Rh, and can change or remove the moments, and with them the order and any gap."]}, "run_times": {"this_property": ["Our DFT code, r²SCAN+U single point with Bader charges (6 atoms, 1,728 k-points, spin-polarised): 22 s on 16 vCPUs (Intel Xeon)."]}}